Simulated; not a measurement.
{"formula": "Tl5Nb2S4Br9", "space_group": "Immm", "property": "phonon spectrum", "method": {"name": "harmonic phonons by finite displacements in r²SCAN+rVV10", "program": "Our DFT code for the forces and phonopy 4.13 for the interpolation, with our own scripts for the force constants and sums", "known_error": "In our tests of r²SCAN, 11 of 136 crystals with a measured structure had an imaginary mode, and in 7 crystals whose lowest mode was at 20i to 73i cm⁻¹, VASP's lay within 9 cm⁻¹ of it."}, "notes": ["The force constants are from frozen waves at 5 distinct wavevectors, on a superlattice that is at least 14 Å across.", "The LO–TO splitting is from Born charges and ε∞ found by perturbation theory in our DFT code with r²SCAN.", "The zone's boundary is listed only where a wave doubles the cell.", "The dispersion's lines are in the reciprocal axes of the conventional cell, and run from Γ up to the wave that doubles the primitive cell. A point with * is interpolated, which is least sure for the lowest branches, and can make a real mode imaginary. At ζ = 0 the longitudinal modes have their shift for that direction.", "A negative frequency is an imaginary one.", "Wavevectors q are in the reciprocal axes of the conventional cell.", "The vibrations are calculated without spin–orbit coupling, which can shift them with such heavy atoms.", "The remaining notes are on the crystal's structure and ground state.", "The gap in r²SCAN+rVV10 is typically 20 to 30% too narrow, by our tests."], "caution": "Some of these results are doubtful; see the notes after them.", "structure": {"cell": {"a": 7.139, "b": 10.101, "c": 15.888}, "sites": [["Tl", "2a", 0, 0, 0], ["Tl", "8l", 0, 0.282, 0.3364], ["Nb", "4j", 0.5, 0, 0.4098], ["S", "8n", 0.2496, 0.4003, 0], ["Br", "2b", 0, 0.5, 0.5], ["Br", "8l", 0, 0.2342, 0.1353], ["Br", "8m", 0.2494, 0, 0.2839]], "relaxed_in": "r²SCAN+rVV10", "starting_structure": "a calculated one from the Materials Project"}, "values": {"has_imaginary_modes": true, "most_imaginary_frequency_cm-1": -19, "most_imaginary_at": "q = (0, 1/2, 1/2)", "highest_frequency_cm-1": 588, "optical_frequencies_at_gamma_cm-1": [-19, 4, 26, 26, 27, 30, 30, 33, 35, 36, 38, 39, 40, 42, 49, 52, 54, 56, 61, 64, 68, 68, 69, 75, 79, 96, 104, 106, 106, 109, 110, 111, 127, 128, 130, 133, 135, 142, 144, 146, 153, 161, 164, 167, 170, 193, 227, 256, 288, 301, 302, 310, 327, 339, 349, 578, 588], "frequencies_at_zone_boundary_cm-1": {"q = (0, 1/2, 1/2)": [-19, 4, 17, 19, 21, 23, 31, 31, 32, 33, 34, 36, 36, 37, 41, 41, 44, 47, 51, 52, 62, 62, 63, 65, 66, 71, 78, 80, 100, 103, 104, 106, 107, 109, 111, 128, 131, 131, 134, 134, 141, 142, 144, 160, 161, 162, 168, 170, 198, 227, 256, 288, 302, 302, 311, 328, 340, 348, 577, 588], "q = (0, 0, 1)": [-18, 7, 15, 25, 26, 26, 30, 32, 33, 34, 35, 36, 41, 41, 41, 41, 48, 49, 52, 54, 56, 58, 60, 64, 66, 68, 69, 77, 103, 106, 107, 107, 107, 112, 115, 119, 130, 132, 134, 139, 141, 144, 144, 151, 159, 161, 169, 170, 200, 227, 256, 288, 302, 303, 311, 329, 339, 348, 577, 588], "q = (1/2, 1/2, 0)": [7, 25, 25, 28, 29, 30, 31, 34, 35, 36, 36, 38, 41, 46, 47, 48, 49, 55, 58, 60, 60, 60, 62, 66, 70, 76, 85, 86, 90, 96, 99, 106, 112, 116, 118, 127, 128, 130, 131, 134, 134, 144, 151, 153, 154, 164, 175, 176, 191, 230, 248, 296, 299, 300, 312, 322, 334, 352, 582, 584], "q = (1/2, 0, 1/2)": [8, 25, 25, 26, 30, 31, 31, 33, 34, 34, 38, 40, 43, 44, 45, 48, 52, 56, 58, 58, 59, 62, 64, 65, 71, 71, 85, 86, 91, 95, 104, 110, 112, 115, 116, 123, 128, 130, 131, 134, 143, 143, 148, 151, 153, 166, 173, 176, 190, 230, 248, 296, 299, 300, 312, 322, 333, 352, 582, 584]}, "dispersion_cm-1": {"(ζ, 0, 0)": {"ζ = 0": [-11, 0, 0, 0, 5, 26, 26, 27, 30, 30, 35, 36, 38, 39, 40, 42, 49, 52, 54, 54, 56, 61, 68, 68, 69, 71, 75, 79, 96, 104, 106, 106, 109, 111, 111, 127, 128, 130, 133, 135, 142, 144, 146, 153, 164, 164, 167, 170, 193, 227, 256, 288, 301, 302, 310, 327, 339, 352, 579, 588], "ζ = 1/2*": [8, 23, 24, 27, 29, 31, 31, 32, 33, 35, 39, 41, 42, 42, 48, 50, 54, 54, 55, 60, 60, 60, 60, 67, 71, 72, 84, 86, 92, 95, 105, 110, 110, 116, 117, 121, 128, 131, 132, 133, 143, 143, 148, 151, 153, 166, 173, 175, 191, 229, 248, 296, 299, 300, 312, 321, 333, 352, 582, 584], "ζ = 1": [-18, 7, 15, 25, 26, 26, 30, 32, 33, 34, 35, 36, 41, 41, 41, 41, 48, 49, 52, 54, 56, 58, 60, 64, 66, 68, 69, 77, 103, 106, 107, 107, 107, 112, 115, 119, 130, 132, 134, 139, 141, 144, 144, 151, 159, 161, 169, 170, 200, 227, 256, 288, 302, 303, 311, 329, 339, 348, 577, 588]}, "(0, ζ, 0)": {"ζ = 0": [-19, 0, 0, 0, 4, 26, 26, 27, 30, 30, 33, 36, 38, 39, 39, 40, 42, 49, 52, 54, 56, 64, 68, 68, 69, 71, 79, 90, 96, 104, 106, 106, 109, 110, 111, 127, 129, 130, 133, 135, 142, 144, 146, 161, 163, 164, 167, 172, 193, 227, 256, 288, 301, 302, 310, 327, 341, 349, 578, 588], "ζ = 1/3*": [-19, 3, 14, 19, 24, 24, 27, 30, 30, 32, 32, 34, 36, 37, 37, 40, 43, 47, 50, 54, 57, 64, 65, 65, 71, 71, 78, 85, 99, 104, 104, 106, 106, 110, 111, 128, 130, 133, 133, 134, 138, 144, 145, 160, 160, 164, 168, 172, 195, 227, 256, 288, 301, 303, 310, 327, 341, 349, 577, 588], "ζ = 1/2*": [-19, 5, 20, 22, 24, 26, 31, 31, 32, 33, 33, 34, 36, 36, 38, 40, 43, 47, 50, 55, 58, 63, 63, 66, 69, 71, 78, 80, 102, 103, 104, 106, 106, 109, 111, 127, 132, 133, 134, 134, 138, 144, 144, 159, 160, 164, 168, 172, 197, 227, 256, 288, 301, 303, 311, 328, 340, 349, 577, 588], "ζ = 1": [-18, 7, 15, 25, 26, 26, 30, 32, 33, 34, 35, 36, 41, 41, 41, 41, 48, 49, 52, 54, 56, 58, 60, 64, 66, 68, 69, 77, 103, 106, 107, 107, 107, 112, 115, 119, 130, 132, 134, 139, 141, 144, 144, 151, 159, 161, 169, 170, 200, 227, 256, 288, 302, 303, 311, 329, 339, 348, 577, 588]}, "(0, 0, ζ)": {"ζ = 0": [-19, 0, 0, 0, 4, 26, 26, 27, 30, 30, 33, 35, 36, 38, 39, 40, 42, 49, 52, 54, 61, 64, 68, 68, 69, 75, 76, 79, 96, 106, 106, 106, 109, 110, 111, 128, 130, 130, 133, 135, 142, 144, 147, 153, 161, 164, 167, 170, 199, 227, 256, 288, 302, 304, 310, 327, 339, 349, 578, 588], "ζ = 1/2*": [-19, 6, 10, 17, 25, 26, 29, 30, 32, 33, 34, 35, 36, 37, 39, 42, 43, 45, 54, 54, 59, 64, 65, 66, 69, 70, 70, 78, 101, 105, 106, 108, 109, 111, 111, 123, 128, 134, 134, 136, 143, 144, 145, 152, 160, 162, 168, 170, 199, 227, 256, 288, 302, 303, 311, 328, 339, 349, 577, 588], "ζ = 1": [-18, 7, 15, 25, 26, 26, 30, 32, 33, 34, 35, 36, 41, 41, 41, 41, 48, 49, 52, 54, 56, 58, 60, 64, 66, 68, 69, 77, 103, 106, 107, 107, 107, 112, 115, 119, 130, 132, 134, 139, 141, 144, 144, 151, 159, 161, 169, 170, 200, 227, 256, 288, 302, 303, 311, 329, 339, 348, 577, 588]}}, "density_of_states": {"bin_width_cm-1": 40, "percent_of_modes": [21, 23, 13, 16, 7, 2, 2, 7, 5, 0, 0, 0, 0, 0, 3], "percent_imaginary": 1.0}, "mean_frequency_cm-1": null, "zero_point_energy_meV_per_atom": null, "vibrational_entropy_J_per_K_mol_atoms": null, "isochoric_heat_capacity_J_per_K_mol_atoms": null}, "ground_state": {"method": "r²SCAN+rVV10", "program": "our DFT code", "energy_above_hull_meV_per_atom": 4, "magnetic_order": "none"}, "notes_on_the_results": {"notes": ["There are imaginary modes at 3 of the 5 wavevectors that were calculated. The lowest calculated mode is 19i cm⁻¹ at q = (0, 1/2, 1/2). It has 63% of its kinetic energy on Tl and 37% on Br, and moves the atoms mostly along a. Br moves furthest. So the crystal would probably distort at 0 K, unless zero-point motion prevents it. Heat can make such a structure stable, which harmonic phonons can't show.", "The optical frequencies at Γ are without the shift of the longitudinal modes, which takes none above the highest.", "The sums over the modes don't count as values, since they need every mode to be real. With every imaginary mode, which is 1.0% of all, taken as a real one of the same size, the sums over the zone give a mean frequency of 133 cm⁻¹, a zero-point energy of 24.7 meV per atom, and at 298 K an entropy of 46.4 and a heat capacity of 23.6 J/(K·mol of atoms). The lowest gap in the spectrum runs from 177 to 190 cm⁻¹."]}, "run_times": {"this_property": ["Our DFT code, r²SCAN+rVV10 single point, 88 runs: from 12 s (20 atoms, 64 k-points) to 74 s (40 atoms, 32 k-points) on 16 vCPUs, summing to 50 min.", "Our DFT code, r²SCAN DFPT permittivity and Born charges with their ground state (20 atoms, 32 k-points, further k-points of its own for the field's response): 24 s on 16 vCPUs (AMD EPYC).", "phonopy, phonon spectrum and thermal properties from given force constants (20 atoms): 5 s on 4 vCPUs (AMD EPYC).", "phonopy, phonon density of states from given force constants (20 atoms): 3 s on 4 vCPUs (AMD EPYC).", "phonopy, phonon dispersion from given force constants (20 atoms): 2 s on 4 vCPUs (AMD EPYC).", "Together these used 14 vCPU-hours."]}}